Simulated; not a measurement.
{"formula": "Y3Cu", "space_group": "Immm", "property": "electric field gradients and quadrupole couplings", "method": {"name": "r²SCAN", "program": "dft", "known_error": "In our tests on 74 crystals, 83 quadrupole couplings of various elements lay typically 10% from the measured ones, and within 25% four times in five, though small ones can be far off."}, "notes": ["The gradients are for atoms at rest. Vzz is the tensor's principal value of largest size. A coupling is the size of eQVzz/h, for the isotope's tabulated quadrupole moment Q (Stone, IAEA, INDC(NDS)-0833, 2021). A site's number counts its element's sites in the structure's order."], "caution": "Some of these results are doubtful; see the notes after them.", "structure": {"cell": {"a": 3.637, "b": 5.285, "c": 11.248}, "sites": [["Y", "2a", 0, 0, 0], ["Y", "4j", 0.5, 0, 0.3006], ["Cu", "2c", 0.5, 0.5, 0]], "relaxed_in": "r²SCAN", "starting_structure": "a calculated one from the Alexandria database"}, "values": {"sites": {"Y1": {"Vzz_1e21_V_per_m2": 2.62, "asymmetry": 0.19}, "Y2": {"Vzz_1e21_V_per_m2": 9.66, "asymmetry": 0.26}, "Cu": {"Vzz_1e21_V_per_m2": 3.19, "asymmetry": 0.76, "Vzz_axis": "along c", "isotope": "63Cu", "quadrupole_coupling_size_MHz": 17.0, "highest_NQR_line_MHz": 9.26}}}, "ground_state": {"method": "r²SCAN", "program": "dft", "energy_above_hull_meV_per_atom": 81, "magnetic_order": "none"}, "notes_on_the_results": {"notes": ["By Löwdin's projections, Cu's d orbitals hold 9.69 electrons, and dxy + dx²−y² − (dxz + dyz)/2 − dz² is +0.01, with z along the axis of Vzz. These counts move charge from anions to cations, so they compare only between sites with like neighbours, and to about 0.03 electron. A positive imbalance makes Vzz more positive, but uneven p orbitals, which aren't counted, often outweigh it.", "At Y1 and Y2, a coarser mesh of k-points may change the gradient by up to a quarter, or by 0.04 × 10²¹ V/m² where it is small.", "The remaining notes are on the crystal's structure and ground state.", "Another structure of this formula, one from Alexandria in space group Pnma, lies 69 meV per atom below the crystal."]}, "run_times": {"this_property": ["r²SCAN single point with electric field gradients, 2 runs (4 atoms): 18 s (10,240 k-points) and 27 s (3,888 k-points) on 16 vCPUs.", "r²SCAN single point (4 atoms, 1,944 k-points): 53 s on 4 vCPUs (Intel Xeon).", "Together these used 16 vCPU-minutes."]}}